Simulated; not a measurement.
{"formula": "C21H14BrClN2", "space_group": "P-1", "property": "point defect", "of": {"defect": "S on Cl's site"}, "method": {"name": "HSE06 supercell at one k-point, with the atoms held where r²SCAN+rVV10 left them after a search in PBEsol, and corrected for its size", "program": "VASP 6.6.1, with our DFT code for the band gap and the permittivities, and pydefect 0.10.1 for the correction"}, "notes": ["Charges from +1 to −1 were calculated, in a supercell of 156 atoms whose images lie 10.3 Å apart. There, at one mean-value k-point, away from Γ, VASP relaxed nine defect structures with PBEsol, and then, with r²SCAN+rVV10, the best at each charge that the defect held. A relaxation stops, often at its first step in the second functional, once it is predicted to gain under 4 meV more in the first or 8 meV in the second, and that gain is counted. One that runs out of steps may have up to 50 meV left. The size correction (after Kumagai and Oba) uses a static permittivity of 2.6 to 4.2 by axis.", "Only the nearest neighbours are listed, so longer bonds may be left out.", "The remaining notes are on the crystal's structure and ground state.", "In a crystal of molecules, the gap in r²SCAN+rVV10 was typically 35 to 45% narrower than by G₀W₀ in our tests."], "caution": "Some of these results are doubtful; see the notes after them.", "structure": {"cell": {"a": 5.809, "b": 8.802, "c": 16.182, "alpha": 85.43, "beta": 85.9, "gamma": 87.03}, "sites": [["C", "2i", 0.0049, 0.2645, 0.3325], ["C", "2i", 0.026, 0.6347, 0.2248], ["C", "2i", 0.0442, 0.0752, 0.851], ["C", "2i", 0.0648, 0.6368, 0.7327], ["C", "2i", 0.1664, 0.8447, 0.1353], ["C", "2i", 0.1757, 0.3395, 0.3689], ["C", "2i", 0.1865, 0.2877, 0.762], ["C", "2i", 0.19, 0.6022, 0.8778], ["C", "2i", 0.2029, 0.6991, 0.1734], ["C", "2i", 0.2205, 0.142, 0.8], ["C", "2i", 0.2253, 0.6608, 0.7952], ["C", "2i", 0.2276, 0.1691, 0.4968], ["C", "2i", 0.3092, 0.2844, 0.4392], ["C", "2i", 0.3352, 0.6365, 0.9375], ["C", "2i", 0.3536, 0.1161, 0.5635], ["C", "2i", 0.352, 0.7053, 0.4825], ["C", "2i", 0.413, 0.7529, 0.7735], ["C", "2i", 0.4392, 0.2132, 0.1676], ["C", "2i", 0.4362, 0.8213, 0.4272], ["C", "2i", 0.4813, 0.2709, 0.0858], ["C", "2i", 0.4795, 0.6538, 0.5493], ["H", "2i", 0.0509, 0.8496, 0.6519], ["H", "2i", 0.0446, 0.5322, 0.8965], ["H", "2i", 0.0719, 0.9614, 0.8807], ["H", "2i", 0.0626, 0.1214, 0.4896], ["H", "2i", 0.1906, 0.6555, 0.4728], ["H", "2i", 0.3028, 0.8957, 0.0947], ["H", "2i", 0.3031, 0.5937, 1.0017], ["H", "2i", 0.322, 0.3402, 0.7215], ["H", "2i", 0.2911, 0.0265, 0.6079], ["H", "2i", 0.2942, 0.1422, 0.1853], ["H", "2i", 0.3671, 0.636, 0.1644], ["H", "2i", 0.3851, 0.0808, 0.7896], ["H", "2i", 0.4154, 0.564, 0.5932], ["H", "2i", 0.4448, 0.7981, 0.7097], ["N", "2i", 0.0638, 0.4891, 0.2677], ["N", "2i", 0.2101, 0.4768, 0.3294], ["Br", "2i", 0.2896, 0.2184, 0.0029], ["Cl", "2i", 0.2735, 0.8916, 0.3454]], "relaxed_in": "r²SCAN+rVV10", "starting_structure": "a measured one from the Crystallography Open Database"}, "values": {"host_band_gap_eV": 4.02, "stable_charges": [0, -1], "transition_levels": [{"charges": "0/-1", "above_valence_band_eV": 2.25, "below_conduction_band_eV": 1.76}]}, "ground_state": {"method": "r²SCAN+rVV10", "program": "our DFT code", "energy_above_hull_meV_per_atom": 283, "magnetic_order": "none"}, "notes_on_the_results": {"notes": ["VASP then ran HSE06 on two of the defect's structures and on the perfect cell, with the atoms held. Those are the states that were stable in r²SCAN or might become so, and the hybrid hasn't tested any other charge. The valence-band top is the perfect cell's highest level, moved by r²SCAN's step from its k-point to the true top, and the gap of 4.0 eV is HSE06's by our DFT code.", "As the Fermi level rises through the gap, the defect's charge goes from 0 to −1. (0/−1) lies 2.25 eV above the valence-band top and 1.76 eV below the conduction-band bottom. No positive state was found to be stable in the gap.", "Counting from the valence-band top, the study from r²SCAN+rVV10's energies, in the same gap, has (0/−1) at 2.19 eV.", "At a charge of −1, it has 1 C at 1.72 Å, where Cl had 1 C at 1.74 Å. At a charge of 0, with one unpaired electron and 45% of the atoms' spin on one S, it has 1 C at 1.70 Å, where Cl had 1 C at 1.74 Å.", "HSE06 often makes so wide a gap too narrow, by a few tenths of an eV or, in the widest, by over 2 eV, so levels may lie further from one edge or both than is given, and one just inside the true gap may be missed.", "The remaining notes are on the crystal's structure and ground state.", "Its volume ends 7% smaller than in the measured structure from which it began. The calculation leaves out thermal and zero-point expansion."], "on_the_method": {"known_error": "Only two deep acceptors' levels were checked, which were 0.06 and 0.13 eV deeper than measured."}}, "run_times": {"this_property": ["Our DFT code, r²SCAN single point, 2 runs (78 atoms): 12 s (12 k-points) and 40 s (56 k-points) on 16 vCPUs (Intel Xeon).", "Our DFT code, r²SCAN single point with band energies, 4 runs (78 atoms): from 16 s (24 k-points, bands at 4 k-points) to 74 s (12 k-points, bands at 59 k-points) on 16 vCPUs (Intel Xeon), summing to 2.6 min.", "Our DFT code, HSE06 single point with band energies (78 atoms, 8 k-points, bands at 4 k-points): 5.5 min on 32 vCPUs (Intel Xeon).", "Our DFT code, r²SCAN DFPT Γ-point phonons, permittivity and Born charges with their ground state (78 atoms, 12 k-points, further k-points of its own for the field's response): 4.8 min on 16 vCPUs (Intel Xeon).", "pydefect, finite-size charge corrections, 9 runs: 2 to 5 s each on 4 vCPUs, summing to 30 s.", "Its runs, timed or not, include those on the perfect crystal, and the semilocal search for the defect's structures."]}}